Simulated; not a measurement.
{"formula": "Cs3Pb2Br7", "space_group": "I4/mmm", "property": "relaxed structure and formation energy", "method": {"name": "r²SCAN+rVV10", "program": "dft"}, "notes": ["A learned potential took the relaxation's first steps, and DFT finished it. No distortion of lower symmetry was looked for, except any that an order of spins or orbitals brings, so the crystal may be unstable against one.", "The values with spin–orbit coupling rest on a further run, with no atom moved. All the others leave it out. In our tests on four compounds of Pb, formation energies lay 0.12 eV per atom below measured enthalpies on average without the coupling, and 0.03 below with it.", "The hull is built from a list of measured and predicted phases of these elements, in the same method. Most of those were relaxed by a learned potential and then loosely by DFT, which in a few left the potential's cell as it was.", "Without spin–orbit coupling, which lowers free atoms of Tl, Pb, Bi and Po, the cohesive energy is too high.", "A label such as Cs1 counts that element's sites, in the structure's order.", "The formation energy is relative to bcc Cs, fcc Pb and solid Br₂.", "Our list of phases has no other structure of this formula, so none was compared.", "Without spin–orbit coupling, the gap in r²SCAN+rVV10 of a halide of Tl or Pb is typically about 10% too narrow.", "With spin–orbit coupling a gap in r²SCAN+rVV10 is usually too narrow, so it needn't be nearer the real one than the gap without."], "structure": {"cell": {"a": 5.862, "c": 29.449}, "sites": [["Cs", "2a", 0, 0, 0], ["Cs", "4e", 0, 0, 0.1788], ["Pb", "4e", 0, 0, 0.3983], ["Br", "2b", 0, 0, 0.5], ["Br", "4e", 0, 0, 0.2985], ["Br", "8g", 0, 0.5, 0.0954]], "relaxed_in": "r²SCAN+rVV10", "before_relaxation": {"source": "a calculated one from the Alexandria database", "space_group": "I4/mmm", "cell": {"a": 5.993, "c": 30.087}, "sites": [["Cs", "2a", 0, 0, 0], ["Cs", "4e", 0, 0, 0.1806], ["Pb", "4e", 0, 0, 0.3985], ["Br", "2b", 0, 0, 0.5], ["Br", "4e", 0, 0, 0.2999], ["Br", "8g", 0, 0.5, 0.0976]]}}, "values": {"formation_energy_eV_per_atom": -1.555, "energy_above_hull_meV_per_atom": 31, "cohesive_energy_eV_per_atom": 3.13, "band_gap_eV": 2.31, "gap_is_direct": true, "least_direct_gap_eV": 2.31, "density_g_per_cm3": 4.5, "volume_Å3_per_atom": 42.17, "magnetic_order": "none", "formation_energy_with_spin_orbit_eV_per_atom": -1.51, "band_gap_with_spin_orbit_eV": 1.34, "least_direct_gap_with_spin_orbit_eV": 1.34, "dimensions_of_bonding": 3, "is_polar": false, "nearest_neighbours_Å": {"Pb–Br": 2.94, "Cs–Br": 3.52}, "neighbours": {"Cs1": "12 Br (8 at 4.06 and 4 at 4.15 Å) [CsBr₁₂ cuboctahedron]", "Cs2": "9 Br (1 at 3.52, 4 at 3.82 and 4 at 4.20 Å)", "Pb": "6 Br (5 at 2.94 and 1 at 2.99 Å) [PbBr₆ octahedron, angles 86 to 94°]", "Br1": "2 Pb at 2.99 Å (180° apart) and 4 Cs at 4.15 Å", "Br2": "1 Pb at 2.94 Å and 5 Cs (1 at 3.52 and 4 at 4.20 Å)", "Br3": "2 Pb at 2.94 Å (173° apart) and 4 Cs (2 at 3.82 and 2 at 4.06 Å)"}, "lowest_mixture_of_other_formulas": [{"formula": "CsPbBr3", "space_group": "Pnma", "share_of_atoms": 0.694, "formation_energy_eV_per_atom": -1.491, "structure_is_from": "the Materials Project"}, {"formula": "Cs4PbBr6", "space_group": "R-3c", "share_of_atoms": 0.306, "formation_energy_eV_per_atom": -1.802, "structure_is_from": "the Materials Project"}], "energy_above_that_mixture_meV_per_atom": 31}, "notes_on_the_results": {"notes": ["Through its 6 Br, Pb shares corners with 5 Pb (Pb–Br–Pb 173 to 180°). That count leaves out Cs.", "The relaxed crystal is itself among the listed phases, one from Alexandria.", "No moments survive from a start with parallel spins.", "The band gap is direct, at the zone-boundary point k = (0.5, 0.5, 0). Here k is in the reciprocal axes of the conventional cell."], "on_the_method": {"known_error": "On compounds with a large volume per atom in our tests, it missed measured formation enthalpies by 0.06 eV per atom and volumes by 1.7% on average. Its competing phases and elements may have used any of our builds. Put on one zero, their energies agreed within 0.13 meV per atom in nine of ten, but about one magnetic run in fifty ended in another state."}}, "run_times": {"relaxation_and_ground_state": ["The learned potential PET-MAD, first guess at the structure, which DFT may not use (12 atoms): 17 s on 4 vCPUs (AMD EPYC).", "r²SCAN+rVV10 single point, 2 runs (12 atoms, 25 k-points): 10 s and 13 s (spin-polarised) on 4 vCPUs (Intel Xeon 6975P-C).", "r²SCAN+rVV10 relaxation (12 atoms, 25 k-points, 8 steps): 25 s on 4 vCPUs (Intel Xeon 6975P-C).", "r²SCAN+rVV10 relaxation (12 atoms, 100 k-points, 2 steps): 5 s on 16 vCPUs (AMD EPYC).", "r²SCAN+rVV10 single point with band energies (12 atoms, 25 k-points, bands at 26 k-points): 12 s on 16 vCPUs (AMD EPYC).", "r²SCAN+rVV10 single point with band energies (12 atoms, 25 k-points, bands at 8 k-points): 17 s on 4 vCPUs (Intel Xeon Platinum 8175M).", "r²SCAN+rVV10+SOC single point with band energies (12 atoms, 25 k-points, bands at 8 k-points): 18 s on 4 vCPUs (AMD EPYC 9R45).", "r²SCAN+rVV10+SOC single point with band energies (12 atoms, 25 k-points, with a search for the band edges over many further k-points): 24 s on 16 vCPUs (Intel Xeon).", "Together these used 18 vCPU-minutes."]}}